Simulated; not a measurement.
{"material": "amorphous SiO₂/largely crystalline HfO₂ with an oxide layer of Nd", "family": "dipole layers between amorphous silica and largely crystalline hafnia", "design": {"dopant": "Nd", "codopant": null, "share": 50}, "added_cations_1e14_per_cm2": {"Nd": 7.26}, "method": "Learned potentials made this structure. NEP89 quenched the two films, and PET-MAD relaxed them, and then, with every mass set to 25 u, melted the middle of the stack at 5000 K, held it at 3200 K for 4.5 ps, cooled it to 1400 K in 9 ps and then to 100 K, and relaxed it. r²SCAN in our DFT code at 500 eV (PAW, Γ point, dipole correction) then relaxed it for up to 12 steps, towards 0.12 eV/Å. Atoms tagged 0 stayed where the potentials put them, and those tagged 2 moved as one body. The undoped stacks' and crystalline oxides' values were calculated beforehand in our DFT code, with the same PAW files. A threshold shift is the vacuum step of a blank, which is the same stack with a layer of HfO₂, less this stack's. The learned potential is poor for open 4f shells, so it melted La in place of Nd, and only the DFT relaxation tells the two apart. There Nd is trivalent, with its 4f electrons held in the core, so their levels are left out of the gap.", "check_against_measurements": "This method missed its check: for six elements, differences between mean shifts were 0.32 V off, where 0.25 was allowed and predicting no change gives 0.44. That supports a large change's direction, and not its size. The other quantities are unchecked. No measured shift was compared for Nd.", "limits": "There is no silicon channel, gate metal or fixed charge, and the layer was put at the interface by hand. The potentials have no explicit long-range electrostatics. PET-MAD's energies favour large dipoles more than r²SCAN's do, so it probably exaggerates differences between layers. The slab's free faces can set its gap. The melt's height is fixed by an assumed volume for each oxide, which the added thickness mostly repeats.", "note": "This is one small glass. Its step scatters from glass to glass by 0.6 to 1.2 V, depending on the layer, so only the mean of many is a prediction. A state's shares are as our DFT code divides it among the atoms, and another division would give other shares.", "caution": "Some of these results are doubtful; see the notes after them.", "zero_of_the_shifts": "The blank only adds HfO₂ to HfO₂, which should shift nothing, yet its vacuum step lies 0.26 ± 0.05 V from that of the stack with no layer, for an unknown cause. So the zero of these shifts is unsure by about that much, and those from the blank were mostly more negative than the measured ones.", "threshold_shift_of_all_cells_V": {"mean": -0.508, "standard_error": 0.069, "cells": 127, "mean_from_the_stack_with_no_layer": -0.242}, "r2SCAN": {"vacuum_step_hafnia_less_silica_eV": -1.328, "slab_gap_eV": 3.959, "highest_filled_state_shares": {"O": 0.94, "Si": 0.01, "Hf": 0.04, "Nd": 0.01}, "lowest_empty_state_shares": {"O": 0.41, "Si": 0.0, "Hf": 0.57, "Nd": 0.02}, "threshold_shift_V": -0.332, "largest_force_left_eV_per_angstrom": 0.053, "dopants": {"Nd": {"effective_coordination_number": 5.77, "oxygen_bond_angstrom": 2.424, "share_of_its_oxygens_on_Si": 0.53, "share_of_its_oxygens_on_Hf": 0.53}}, "Si_O_Si_bridges": 39, "oxygens_on_one_Si": 17, "O_O_bonds": 0}, "structure_from_the_learned_potentials": {"cell_angstrom": [10.5, 10.5, 29.0], "elements": "O O O O O O Si O O O O Si O Si O O O O O O Si Si O O O Si O O Si Si O O Si O O O Si Si O O O Si O Si O Si O O O O O Si Si Si O O Si Si O Si O Si O Si O O O Si O O O Si O Hf Hf O O Hf O Hf Hf O O Hf O O Hf O O O O O Hf Hf Hf O O O O O O Hf O Hf O O O Hf O Hf O Hf Hf Hf O O Hf O O O O O O Hf O O O O O O O O Hf O O O Hf Hf O O Hf Hf O O O Nd Nd O O Nd O O O O Nd O O Nd Nd Nd O Nd O O", "tags": "01110010100100101010101110010100001011001011010001100111001001001101110112221122112222222111111122212222122211122111112121111222112112212122211111111111111111111111", "positions_angstrom": [[5.513, 0.102, 5.464], [9.603, 0.701, 9.794], [1.553, 8.815, 15.138], [6.1, 6.919, 10.33], [1.048, 9.253, 6.228], [4.401, 6.578, 8.353], [4.368, 3.607, 9.598], [0.268, 1.223, 5.423], [6.322, 1.171, 12.512], [9.171, 1.807, 7.409], [7.974, 6.078, 5.295], [8.982, 0.627, 16.21], [6.774, 4.021, 6.274], [9.333, 6.546, 8.037], [1.919, 1.835, 10.886], [2.059, 8.61, 8.542], [8.894, 2.493, 11.69], [5.366, 3.629, 8.355], [9.383, 6.452, 9.62], [2.837, 3.448, 8.915], [5.125, 7.683, 9.286], [8.251, 4.642, 6.074], [6.818, 4.771, 11.727], [4.043, 5.995, 15.252], [4.841, 2.408, 10.555], [6.03, 10.327, 8.478], [4.247, 4.987, 6.311], [6.235, 0.236, 10.036], [10.263, 1.562, 8.562], [2.46, 8.433, 10.095], [8.074, 7.434, 7.482], [4.642, 2.486, 6.056], [9.298, 1.867, 5.789], [9.106, 3.44, 5.352], [3.993, 0.311, 11.691], [2.879, 0.58, 5.963], [9.161, 1.005, 11.318], [1.602, 5.914, 11.823], [4.71, 0.629, 7.938], [7.489, 8.835, 5.368], [6.5, 10.244, 17.555], [4.408, 0.924, 6.348], [2.524, 5.637, 13.119], [5.381, 1.036, 11.228], [7.22, 0.104, 7.425], [4.049, 5.448, 13.704], [5.75, 8.758, 8.241], [9.016, 5.047, 7.463], [2.831, 7.26, 6.407], [1.787, 9.62, 10.99], [2.116, 6.988, 10.729], [1.318, 0.357, 6.344], [1.547, 7.996, 7.134], [1.644, 3.19, 10.026], [7.538, 1.26, 15.641], [1.337, 4.47, 11.016], [7.268, 7.373, 6.049], [4.265, 6.544, 6.731], [9.198, 10.292, 12.295], [5.257, 3.793, 6.742], [1.049, 0.831, 7.881], [5.597, 5.736, 11.357], [5.643, 7.14, 6.088], [7.098, 10.354, 5.813], [4.41, 4.919, 10.554], [4.068, 8.527, 10.176], [0.276, 7.023, 7.417], [2.384, 0.489, 11.722], [0.196, 6.46, 12.378], [0.243, 2.975, 9.23], [8.124, 0.929, 5.151], [8.363, 5.996, 14.478], [0.414, 3.165, 18.806], [0.434, 1.82, 23.418], [0.435, 7.075, 23.416], [5.687, 2.974, 23.84], [0.552, 8.674, 17.812], [2.552, 3.1, 18.3], [9.188, 8.225, 23.841], [9.185, 9.66, 22.312], [0.052, 1.28, 19.749], [9.508, 9.892, 20.164], [2.179, 8.223, 23.842], [7.434, 7.077, 23.421], [7.434, 0.571, 21.832], [3.934, 0.571, 21.83], [2.185, 4.409, 22.319], [5.685, 8.224, 23.849], [9.185, 5.783, 23.79], [1.999, 6.885, 19.531], [5.602, 10.018, 20.075], [6.488, 1.909, 18.852], [5.53, 8.497, 18.261], [0.624, 8.338, 19.707], [7.558, 0.201, 19.38], [7.136, 5.679, 18.15], [7.438, 3.297, 22.025], [3.934, 5.822, 21.834], [0.438, 5.814, 21.837], [5.507, 7.251, 19.992], [0.436, 3.288, 22.027], [3.934, 7.073, 23.421], [5.682, 0.533, 23.786], [2.183, 9.658, 22.311], [3.703, 9.376, 18.115], [0.434, 8.538, 22.018], [2.187, 5.781, 23.791], [5.686, 4.414, 22.315], [8.268, 7.449, 13.755], [3.682, 0.247, 19.577], [8.488, 3.455, 17.403], [5.684, 9.662, 22.317], [9.188, 4.412, 22.318], [7.623, 3.544, 19.097], [4.374, 6.81, 17.816], [8.99, 4.668, 20.191], [5.694, 1.582, 16.894], [9.622, 6.954, 19.5], [2.182, 2.97, 23.848], [10.291, 1.356, 15.635], [3.935, 3.296, 22.03], [4.053, 4.443, 18.115], [2.316, 4.452, 20.143], [4.054, 5.772, 19.65], [5.752, 3.471, 16.259], [9.183, 0.53, 23.785], [3.935, 8.545, 22.032], [0.434, 0.564, 21.833], [2.107, 1.6, 19.677], [5.876, 4.656, 20.19], [7.433, 5.823, 21.837], [8.751, 1.982, 20.005], [7.426, 6.56, 19.92], [9.185, 2.972, 23.844], [5.683, 5.782, 23.789], [0.915, 5.43, 17.582], [7.435, 1.827, 23.414], [0.458, 5.196, 19.499], [7.434, 8.545, 22.03], [2.183, 0.528, 23.783], [3.934, 1.823, 23.415], [5.578, 5.475, 16.598], [2.069, 9.664, 20.254], [6.337, 7.849, 16.451], [8.832, 4.63, 13.697], [8.887, 7.825, 17.174], [9.107, 4.927, 11.257], [4.61, 3.96, 13.594], [1.774, 0.508, 13.196], [6.725, 3.205, 13.766], [1.972, 2.763, 16.46], [9.115, 0.487, 17.866], [7.526, 8.456, 19.061], [9.492, 6.174, 15.667], [2.276, 0.601, 15.433], [6.913, 5.521, 15.075], [4.792, 0.49, 15.436], [10.386, 8.648, 13.517], [6.549, 9.537, 14.808], [10.292, 3.794, 16.174], [8.854, 9.594, 15.553], [2.271, 7.322, 16.778], [4.947, 6.419, 12.696], [3.952, 1.569, 18.01]]}, "structure_after_r2SCAN": {"cell_angstrom": [10.5, 10.5, 29.0], "elements": "O O O O O O Si O O O O Si O Si O O O O O O Si Si O O O Si O O Si Si O O Si O O O Si Si O O O Si O Si O Si O O O O O Si Si Si O O Si Si O Si O Si O Si O O O Si O O O Si O Hf Hf O O Hf O Hf Hf O O Hf O O Hf O O O O O Hf Hf Hf O O O O O O Hf O Hf O O O Hf O Hf O Hf Hf Hf O O Hf O O O O O O Hf O O O O O O O O Hf O O O Hf Hf O O Hf Hf O O O Nd Nd O O Nd O O O O Nd O O Nd Nd Nd O Nd O O", "tags": "01110010100100101010101110010100001011001011010001100111001001001101110112221122112222222111111122212222122211122111112121111222112112212122211111111111111111111111", "positions_angstrom": [[5.513, 0.102, 5.464], [9.588, 0.696, 9.771], [1.653, 8.709, 14.727], [6.184, 6.927, 10.239], [1.048, 9.253, 6.228], [4.401, 6.578, 8.353], [4.369, 3.592, 9.591], [0.268, 1.223, 5.423], [6.283, 1.07, 12.487], [9.171, 1.807, 7.409], [7.974, 6.078, 5.295], [9.048, 0.693, 15.744], [6.774, 4.021, 6.274], [9.333, 6.546, 8.037], [1.889, 1.737, 10.738], [2.059, 8.61, 8.542], [8.717, 2.466, 11.598], [5.366, 3.629, 8.355], [9.385, 6.459, 9.613], [2.837, 3.448, 8.915], [5.142, 7.677, 9.271], [8.251, 4.642, 6.074], [6.94, 4.779, 11.574], [4.043, 5.95, 14.975], [4.837, 2.39, 10.546], [6.03, 10.327, 8.478], [4.247, 4.987, 6.311], [6.243, 0.23, 10.03], [10.263, 1.562, 8.562], [2.48, 8.358, 10.068], [8.074, 7.434, 7.482], [4.642, 2.486, 6.056], [9.298, 1.867, 5.789], [9.106, 3.44, 5.352], [3.946, 0.261, 11.599], [2.879, 0.58, 5.963], [8.992, 0.971, 11.248], [1.608, 5.861, 11.697], [4.71, 0.629, 7.938], [7.489, 8.835, 5.368], [6.606, 10.24, 17.059], [4.408, 0.924, 6.348], [2.56, 5.55, 12.938], [5.338, 1.002, 11.204], [7.22, 0.104, 7.425], [4.102, 5.39, 13.45], [5.75, 8.758, 8.241], [9.016, 5.047, 7.463], [2.831, 7.26, 6.407], [1.753, 9.493, 11.001], [2.15, 6.866, 10.562], [1.318, 0.357, 6.344], [1.547, 7.996, 7.134], [1.634, 3.141, 9.976], [7.585, 1.275, 15.166], [1.29, 4.388, 10.978], [7.268, 7.373, 6.049], [4.265, 6.544, 6.731], [8.984, 10.24, 12.193], [5.257, 3.793, 6.742], [1.049, 0.831, 7.881], [5.696, 5.727, 11.243], [5.643, 7.14, 6.088], [7.098, 10.354, 5.813], [4.473, 4.923, 10.489], [4.082, 8.49, 10.186], [0.276, 7.023, 7.417], [2.34, 0.429, 11.623], [0.222, 6.447, 12.233], [0.214, 2.991, 9.196], [8.124, 0.929, 5.151], [8.462, 5.971, 14.257], [0.442, 3.163, 18.286], [0.475, 1.804, 22.88], [0.476, 7.059, 22.878], [5.728, 2.958, 23.302], [0.595, 8.711, 17.293], [2.589, 3.125, 17.768], [9.229, 8.209, 23.303], [9.226, 9.644, 21.774], [0.063, 1.281, 19.187], [9.548, 9.866, 19.645], [2.22, 8.207, 23.304], [7.475, 7.061, 22.883], [7.475, 0.555, 21.294], [3.975, 0.555, 21.291], [2.226, 4.394, 21.781], [5.726, 8.209, 23.311], [9.226, 5.767, 23.252], [2.018, 6.877, 18.97], [5.628, 10.009, 19.538], [6.557, 1.902, 18.352], [5.582, 8.501, 17.747], [0.65, 8.333, 19.169], [7.596, 0.204, 18.898], [7.182, 5.626, 17.661], [7.479, 3.281, 21.487], [3.976, 5.806, 21.296], [0.479, 5.798, 21.299], [5.583, 7.24, 19.491], [0.477, 3.272, 21.489], [3.975, 7.057, 22.883], [5.723, 0.517, 23.248], [2.224, 9.642, 21.773], [3.73, 9.389, 17.544], [0.476, 8.522, 21.48], [2.228, 5.765, 23.253], [5.727, 4.398, 21.777], [8.423, 7.431, 13.55], [3.703, 0.234, 19.045], [8.584, 3.402, 16.85], [5.725, 9.646, 21.779], [9.229, 4.396, 21.78], [7.701, 3.544, 18.518], [4.433, 6.812, 17.367], [9.037, 4.667, 19.652], [5.732, 1.533, 16.433], [9.682, 6.927, 18.883], [2.224, 2.954, 23.309], [10.333, 1.442, 15.192], [3.976, 3.28, 21.492], [4.152, 4.418, 17.624], [2.363, 4.447, 19.629], [4.13, 5.749, 19.15], [5.869, 3.424, 15.83], [9.224, 0.514, 23.247], [3.976, 8.529, 21.494], [0.475, 0.548, 21.295], [2.116, 1.561, 19.092], [5.906, 4.633, 19.68], [7.474, 5.808, 21.299], [8.793, 1.986, 19.51], [7.494, 6.544, 19.393], [9.226, 2.957, 23.306], [5.724, 5.767, 23.251], [1.206, 5.254, 17.056], [7.476, 1.811, 22.876], [0.521, 5.179, 18.942], [7.475, 8.529, 21.492], [2.224, 0.512, 23.245], [3.975, 1.807, 22.877], [5.63, 5.433, 16.196], [2.124, 9.626, 19.722], [6.422, 7.873, 15.978], [9.004, 4.586, 13.521], [8.886, 7.962, 16.691], [9.196, 4.846, 11.144], [4.708, 3.933, 13.292], [1.68, 0.515, 13.056], [6.852, 3.228, 13.541], [2.058, 2.678, 15.959], [9.183, 0.501, 17.395], [7.576, 8.447, 18.562], [9.503, 6.111, 15.517], [2.396, 0.452, 15.195], [6.956, 5.482, 14.656], [4.803, 0.396, 15.031], [10.46, 8.677, 13.201], [6.692, 9.632, 14.301], [10.43, 3.774, 15.668], [8.969, 9.659, 15.092], [2.338, 7.26, 16.384], [5.0, 6.434, 12.532], [4.017, 1.588, 17.537]]}, "notes_on_the_results": {"known_limit": "Where our DFT code holds a lanthanide's 4f shell in the core, it uses pslibrary's PAW files with an added f projector. That projector was set by agreement with VASP, so a repeat in VASP isn't wholly independent. "}, "run_times": ["melt and quench of 2 cells with the learned potential PET-MAD, 64 runs (164 atoms): 2,869 to 5,592 s each on 4 vCPUs (AMD EPYC, Intel Xeon).", "r²SCAN relaxation in our DFT code, 127 runs (164 atoms): 146 to 1,504 s each on 16 vCPUs (AMD EPYC, Intel Xeon).", "HSE06 single point in our DFT code, 4 runs (164 atoms): 504 to 680 s each on 16 vCPUs (AMD EPYC, Intel Xeon)."]}